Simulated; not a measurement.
{"formula": "C16H18N2Zn", "space_group": "P-1", "property": "band gap", "method": {"name": "HSE06, without phonons or spin–orbit coupling, but for the values that name the coupling", "program": "dft", "known_error": ""}, "notes": ["Coordinates of k are in the reciprocal axes of the conventional cell."], "values": {"band_gap_eV": 2.59, "gap_type": "indirect", "valence_top_at": "zone-boundary point k = (0.5, 0.5, 0.5)", "conduction_bottom_at": "zone-boundary point k = (0.5, 0, 0)", "least_direct_gap_eV": 2.64, "least_direct_gap_at": "zone-boundary point k = (0.5, 0, 0)", "band_gap_with_spin_orbit_eV": 2.59}, "structure": {"cell": {"a": 7.476, "b": 9.837, "c": 10.647, "alpha": 67.44, "beta": 74.76, "gamma": 77.86}, "sites": [["N", "2i", 0.1503, 0.2311, 0.0186], ["N", "2i", 0.246, 0.4279, 0.7684], ["H", "2i", 0.0075, 0.074, 0.3624], ["H", "2i", 0.044, 0.0337, 0.1408], ["H", "2i", 0.1093, 0.304, 0.3567], ["H", "2i", 0.1408, 0.6966, 0.3868], ["H", "2i", 0.1204, 0.1457, 0.5916], ["H", "2i", 0.1437, 0.534, 0.3564], ["H", "2i", 0.2264, 0.4894, 0.1282], ["H", "2i", 0.2377, 0.8617, 0.9628], ["H", "2i", 0.2824, 0.4821, 0.5577], ["H", "2i", 0.351, 0.6203, 0.3007], ["H", "2i", 0.3625, 0.6145, 0.9362], ["H", "2i", 0.3543, 0.0528, 0.5398], ["H", "2i", 0.4187, 0.7754, 0.0685], ["H", "2i", 0.4234, 0.7141, 0.499], ["H", "2i", 0.4079, 0.9934, 0.3395], ["H", "2i", 0.4159, 0.8627, 0.2598], ["H", "2i", 0.4627, 0.7798, 0.6945], ["H", "2i", 0.5098, 0.9658, 0.8418], ["Zn", "2i", 0.1323, 0.2284, 0.8258], ["C", "2i", 0.0648, 0.1559, 0.2656], ["C", "2i", 0.0829, 0.1335, 0.1417], ["C", "2i", 0.1201, 0.2837, 0.2617], ["C", "2i", 0.1396, 0.7335, 0.1744], ["C", "2i", 0.1886, 0.3863, 0.1343], ["C", "2i", 0.2015, 0.357, 0.0139], ["C", "2i", 0.1987, 0.6415, 0.31], ["C", "2i", 0.2675, 0.4616, 0.8742], ["C", "2i", 0.2607, 0.1042, 0.6118], ["C", "2i", 0.2707, 0.792, 0.0636], ["C", "2i", 0.3013, 0.5168, 0.6381], ["C", "2i", 0.3135, 0.1143, 0.7187], ["C", "2i", 0.3468, 0.5877, 0.8504], ["C", "2i", 0.3795, 0.6449, 0.6061], ["C", "2i", 0.4024, 0.6805, 0.7149], ["C", "2i", 0.5091, 0.053, 0.7399]], "relaxed_in": "r²SCAN+rVV10", "starting_structure": "a measured one from the Crystallography Open Database"}, "ground_state": {"method": "r²SCAN+rVV10", "program": "dft", "energy_above_hull_meV_per_atom": 215, "band_gap_eV": 1.76, "magnetic_order": "none"}, "notes_on_the_results": {"notes": ["Spin–orbit coupling doesn't change the gap in r²SCAN on this structure, and so is taken not to change HSE06's.", "The remaining notes are on the crystal's structure and ground state.", "Its volume ends 7% smaller than in the measured structure from which it began. The calculation leaves out thermal and zero-point expansion."]}, "run_times": {"this_property": ["HSE06 single point with band energies (74 atoms, 12 k-points, bands at 6 k-points): 55 s on 32 vCPUs (Intel Xeon).", "r²SCAN single point, 2 runs (74 atoms): 5 s (12 k-points) and 15 s (64 k-points) on 16 vCPUs (AMD EPYC).", "r²SCAN single point with band energies, 2 runs (74 atoms, 12 k-points): 17 s (bands at 67 k-points) and 34 s (bands at 76 k-points) on 16 vCPUs.", "r²SCAN+SOC single point with band energies (74 atoms, 12 k-points, with a search for the band edges over many further k-points): 23 s on 16 vCPUs (AMD EPYC).", "Together these used 54 vCPU-minutes.", "Of these, the runs added for a study of the band edges with spin–orbit coupling (methods run: r²SCAN, r²SCAN+SOC) used 25 vCPU-minutes.", "A calculation may also rest on runs that weren't added for it."]}}